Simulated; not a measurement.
{"material": "ZrMo₂ on InAlAs₂(110)", "family": "metallic compounds on III–V and II–VI semiconductors", "design": {"semiconductor": "InAlAs2", "face": "(110)", "contact": "ZrMo2"}, "name": "ZrMo₂ on InAlAs₂(110)", "semiconductor": "InAlAs2", "semiconductor_face": "(110)", "contact": "ZrMo2", "contact_structure": "relaxed from COD 1522745", "contact_space_group": "Fd-3m", "spin": "none, so any magnetic order is left out", "terminating_element": null, "segregated_element": null, "method": "Periodic cells of alternating semiconductor and contact, each with two interfaces and its own orientation of the contact, which takes the strain. The learned potential PET-MAD chose each cell's endings and arrangement. Our DFT code then relaxed all but the semiconductor's middle in r²SCAN (PAW, 480 eV). A barrier joins r²SCAN's Fermi level to the bulk's HSE06 band edges through the electrostatic potential in that middle, with spin–orbit coupling in the valence edge. It and the interface energy are means of the cell's two interfaces. The interface energy is against the bulk semiconductor and the strained contact, whose strain energy is the learned potential's, at the chemical potentials given, which are in the middle of any range that is left free, and against the pure element for any added atoms. That with no reservoir has each cell at the potentials that favour it least, of those that the two crystals allow with the difference between the two mixed elements held as given. A relaxation has settled once its forces are under 0.12 eV/Å and the next step promises under 0.03 eV, or once they are under 0.35 eV/Å and two steps have gained under 0.03 eV.", "check_against_measurements": {"summary": "This method failed its comparison with measurements on such contacts. Against 47 published barriers of cleanly laid contacts on III–V crystals, nearly all pure metals and two on an antimony-covered face, it was 0.30 eV off (root mean square), and 0.19 eV too low on average. The difference between two contacts on one crystal was 0.22 eV off, which is worse than the 0.17 eV of predicting none, though the difference between two semiconductors under one metal did beat that. These compounds, the ordered alloys and interface energies are unchecked. So these values are this method's, and aren't known to be a real contact's.", "properties": {}}, "notes": ["arsenic's chemical potential is against its layers as r²SCAN relaxed them, which lie much further apart than in grey arsenic", "every interface is clean and at 0 K; the search lets the outer 3 to 4 Å of each crystal mix, which for a reactive metal can take up most or all of the contact, as that may be only 11 Å thick", "the search is short and can miss the lowest arrangement, and the barriers have no image lowering or band bending", "the k-mesh is shifted to leave out the zone's centre, so states at a band's very edge aren't sampled; a negative barrier means that the Fermi level lies in the band, and its size is rough", "VASP supplied the band edges' small steps from the k-mesh to the true extrema, and the spin–orbit shift", "the two mixed elements' chemical potentials differ as the energies of formation of InAs and AlAs do, or as nearly as the contact allows", "InAlAs₂ is an ordered crystal, which stands for the alloy with equal parts"], "caution": "Some of these results are doubtful; see the notes after them.", "electron_barrier_eV": 0.47, "hole_barrier_eV": 0.89, "hse06_band_gap_eV": 1.36, "interface_energy_J_per_m2": 0.18, "interface_energy_with_no_reservoir_J_per_m2": 0.43, "values_are": "means over the cells", "cells_without_a_result": 0, "barrier_standard_error_eV": 0.14, "barrier_standard_error_is": "from the 0.14 eV by which such a contact's cells usually scatter", "chemical_potentials_against_the_elements_eV": {"In": -0.37, "Al": -0.85, "As": -0.37, "Zr": -0.2, "Mo": -0.1}, "cells": [{"contact_face": "(110)", "contact_strains_percent": [-4.8, -5.2], "area_angstrom2": 73.6, "formula": "Al16As38In18Mo34Zr21", "electron_barrier_eV": 0.47, "hole_barrier_eV": 0.89, "interface_energy_J_per_m2": 0.18, "rough_electron_barriers_at_the_semiconductors_upper_and_lower_faces_from_the_field_in_its_middle_eV": [0.59, 0.35], "k_mesh": [4, 4, 1], "largest_force_eV_per_angstrom": 0.073, "relaxation_settled": true, "thickest_mixed_layer_angstrom": 2.8, "contact_atoms": 55, "contact_atoms_over_3.6_angstrom_from_the_semiconductors": 28, "structure_from_the_learned_potential": {"lattice_angstrom": [[4.156, 5.901, 0.0], [-8.311, 5.901, 0.0], [3.954, 0.182, 37.488]], "species": ["Zr", "Mo", "Zr", "Mo", "Mo", "Mo", "Zr", "Zr", "Mo", "Mo", "Mo", "Mo", "As", "Mo", "Zr", "Zr", "Zr", "Mo", "Zr", "Mo", "As", "Al", "In", "As", "As", "In", "As", "In", "Al", "Al", "Al", "As", "As", "As", "As", "As", "As", "In", "In", "In", "Al", "As", "Al", "As", "Al", "As", "As", "As", "As", "In", "In", "In", "Al", "As", "Al", "As", "Al", "As", "As", "As", "As", "In", "In", "In", "Al", "As", "Al", "As", "Al", "As", "As", "As", "As", "In", "In", "In", "Al", "Al", "As", "Al", "As", "As", "In", "In", "In", "As", "Zr", "As", "As", "As", "As", "Mo", "Mo", "Zr", "Mo", "Zr", "Zr", "Zr", "As", "Mo", "Mo", "Mo", "Mo", "Zr", "Zr", "Mo", "Mo", "Zr", "Mo", "Zr", "Mo", "Mo", "Mo", "Mo", "Mo", "Zr", "Zr", "Mo", "Mo", "Mo", "Mo", "Zr", "Zr", "Mo", "Mo", "Mo", "Mo"], "cartesian_positions_angstrom": [[0.598, 7.611, -14.813], [0.141, 4.671, -14.753], [-0.382, 1.685, -14.759], [-1.988, 6.134, -14.714], [-6.114, 9.067, -14.72], [-4.074, 7.562, -14.707], [-4.601, 4.621, -14.722], [-3.518, 10.522, -14.639], [-1.895, 3.988, -13.365], [-6.126, 6.804, -13.334], [2.175, 5.362, -13.286], [-2.122, 8.294, -13.148], [-4.038, 3.158, -12.372], [-1.941, 1.743, -12.098], [-0.384, 6.212, -11.969], [-4.604, 9.101, -11.923], [0.568, 3.16, -11.906], [-8.179, 6.149, -11.83], [-3.573, 5.904, -11.81], [-6.095, 4.538, -11.513], [-5.938, 7.018, -10.802], [2.074, 5.521, -10.592], [-2.02, 8.039, -9.903], [-3.938, 10.596, -9.503], [-0.114, 4.759, -9.44], [-2.228, 2.702, -9.553], [-4.242, 4.449, -9.4], [-6.232, 9.012, -9.026], [-4.14, 5.794, -7.325], [-4.135, 11.812, -7.26], [-0.018, 5.954, -7.22], [-2.128, 7.259, -7.348], [2.106, 7.256, -7.287], [-6.192, 7.207, -7.2], [-4.156, 4.554, -5.194], [-4.156, 10.455, -5.194], [0.0, 4.554, -5.194], [-2.078, 8.852, -5.194], [2.078, 2.951, -5.194], [-2.078, 2.951, -5.194], [-4.156, 5.901, -3.117], [-2.078, 7.249, -3.117], [4.156, 5.901, -3.117], [-6.233, 7.249, -3.117], [0.0, 5.901, -3.117], [2.078, 7.249, -3.117], [-4.156, 4.554, -1.039], [-4.156, 10.455, -1.039], [0.0, 4.554, -1.039], [-2.078, 8.852, -1.039], [2.078, 2.951, -1.039], [-2.078, 2.951, -1.039], [-4.156, 5.901, 1.039], [-2.078, 7.249, 1.039], [4.156, 5.901, 1.039], [-6.233, 7.249, 1.039], [0.0, 5.901, 1.039], [2.078, 7.249, 1.039], [-4.156, 4.554, 3.117], [-4.156, 10.455, 3.117], [0.0, 4.554, 3.117], [-2.078, 8.852, 3.117], [-6.233, 8.852, 3.117], [-2.078, 2.951, 3.117], [-4.156, 5.901, 5.194], [-2.078, 7.249, 5.194], [4.156, 5.901, 5.194], [-6.233, 7.249, 5.194], [0.0, 5.901, 5.194], [2.078, 7.249, 5.194], [-0.036, 4.409, 7.151], [-4.176, 10.46, 7.224], [-4.11, 4.63, 7.371], [-2.039, 8.925, 7.246], [-6.212, 8.803, 7.31], [-2.156, 2.864, 7.34], [-0.061, 5.781, 9.126], [-4.169, 11.75, 9.312], [-1.981, 7.404, 9.392], [-4.065, 6.016, 9.479], [1.971, 7.19, 9.475], [-6.244, 7.268, 9.503], [-4.074, 9.707, 11.084], [-0.039, 8.104, 11.197], [-0.509, 4.496, 11.481], [-3.645, 4.861, 11.718], [-6.373, 7.893, 12.139], [-6.697, 5.273, 12.994], [2.136, 4.596, 13.02], [-2.127, 7.295, 13.164], [-2.097, 2.311, 13.212], [-4.426, 6.268, 13.885], [-2.151, 4.826, 13.97], [-0.556, 9.332, 14.097], [0.058, 3.385, 14.131], [-3.88, 9.121, 14.241], [0.343, 6.334, 14.259], [3.656, 6.401, 14.398], [-6.303, 7.766, 14.874], [-6.339, 5.406, 15.656], [2.022, 4.225, 15.695], [-2.211, 7.01, 15.704], [-2.174, 2.655, 15.735], [-3.749, 4.822, 16.957], [-0.614, 4.842, 17.004], [-0.105, 7.785, 17.084], [-2.175, 9.207, 17.101], [-4.75, 7.751, 17.147], [1.984, 6.351, 17.142], [0.429, 1.902, 17.162], [-4.244, 10.723, 17.15], [-2.183, 2.629, 18.508], [-6.331, 5.536, 18.516], [1.996, 4.121, 18.531], [-2.165, 7.031, 18.508], [-3.72, 9.238, 19.934], [0.406, 6.297, 19.924], [-0.107, 3.368, 19.921], [-4.246, 6.275, 19.928], [-2.186, 4.814, 19.918], [-6.318, 7.775, 19.931], [3.546, 6.325, 19.934], [-0.606, 9.263, 19.93], [-2.165, 7.023, 21.34], [2.001, 4.113, 21.321], [-2.216, 2.596, 21.373], [-6.323, 5.561, 21.36]]}, "structure_relaxed_in_r2scan": {"lattice_angstrom": [[4.156, 5.901, 0.0], [-8.311, 5.901, 0.0], [3.975, 0.185, 37.533]], "species": ["Zr", "Mo", "Zr", "Mo", "Mo", "Mo", "Zr", "Zr", "Mo", "Mo", "Mo", "Mo", "As", "Mo", "Zr", "Zr", "Zr", "Mo", "Zr", "Mo", "As", "Al", "In", "As", "As", "In", "As", "In", "Al", "Al", "Al", "As", "As", "As", "As", "As", "As", "In", "In", "In", "Al", "As", "Al", "As", "Al", "As", "As", "As", "As", "In", "In", "In", "Al", "As", "Al", "As", "Al", "As", "As", "As", "As", "In", "In", "In", "Al", "As", "Al", "As", "Al", "As", "As", "As", "As", "In", "In", "In", "Al", "Al", "As", "Al", "As", "As", "In", "In", "In", "As", "Zr", "As", "As", "As", "As", "Mo", "Mo", "Zr", "Mo", "Zr", "Zr", "Zr", "As", "Mo", "Mo", "Mo", "Mo", "Zr", "Zr", "Mo", "Mo", "Zr", "Mo", "Zr", "Mo", "Mo", "Mo", "Mo", "Mo", "Zr", "Zr", "Mo", "Mo", "Mo", "Mo", "Zr", "Zr", "Mo", "Mo", "Mo", "Mo"], "cartesian_positions_angstrom": [[0.599, 7.617, -14.8], [0.118, 4.657, -14.744], [-0.42, 1.67, -14.724], [-1.981, 6.146, -14.709], [-6.136, 9.039, -14.693], [-4.063, 7.569, -14.695], [-4.595, 4.629, -14.743], [-3.522, 10.522, -14.63], [-1.877, 3.992, -13.327], [-6.128, 6.79, -13.316], [2.176, 5.338, -13.278], [-2.117, 8.307, -13.107], [-4.024, 3.18, -12.405], [-1.962, 1.688, -12.108], [-0.401, 6.195, -11.982], [-4.568, 9.113, -11.893], [0.565, 3.169, -11.886], [-8.18, 6.16, -11.791], [-3.558, 5.949, -11.812], [-6.037, 4.585, -11.581], [-5.955, 7.071, -10.79], [2.06, 5.53, -10.557], [-1.959, 8.071, -9.915], [-3.973, 10.592, -9.501], [-0.114, 4.751, -9.459], [-2.199, 2.692, -9.568], [-4.212, 4.463, -9.424], [-6.22, 9.036, -8.986], [-4.125, 5.798, -7.343], [-4.156, 11.806, -7.274], [-0.016, 5.948, -7.241], [-2.116, 7.275, -7.349], [2.096, 7.255, -7.273], [-6.202, 7.195, -7.187], [-4.156, 4.554, -5.194], [-4.156, 10.455, -5.194], [0.0, 4.554, -5.194], [-2.078, 8.852, -5.194], [2.078, 2.951, -5.194], [-2.078, 2.951, -5.194], [-4.156, 5.901, -3.117], [-2.078, 7.249, -3.117], [4.156, 5.901, -3.117], [-6.233, 7.249, -3.117], [0.0, 5.901, -3.117], [2.078, 7.249, -3.117], [-4.156, 4.554, -1.039], [-4.156, 10.455, -1.039], [0.0, 4.554, -1.039], [-2.078, 8.852, -1.039], [2.078, 2.951, -1.039], [-2.078, 2.951, -1.039], [-4.156, 5.901, 1.039], [-2.078, 7.249, 1.039], [4.156, 5.901, 1.039], [-6.233, 7.249, 1.039], [0.0, 5.901, 1.039], [2.078, 7.249, 1.039], [-4.156, 4.554, 3.117], [-4.156, 10.455, 3.117], [0.0, 4.554, 3.117], [-2.078, 8.852, 3.117], [-6.233, 8.852, 3.117], [-2.078, 2.951, 3.117], [-4.156, 5.901, 5.194], [-2.078, 7.249, 5.194], [4.156, 5.901, 5.194], [-6.233, 7.249, 5.194], [0.0, 5.901, 5.194], [2.078, 7.249, 5.194], [-0.048, 4.397, 7.131], [-4.184, 10.456, 7.213], [-4.118, 4.637, 7.362], [-2.044, 8.922, 7.258], [-6.221, 8.803, 7.314], [-2.166, 2.863, 7.347], [-0.072, 5.748, 9.136], [-4.196, 11.727, 9.329], [-1.988, 7.386, 9.384], [-4.095, 6.027, 9.479], [1.949, 7.159, 9.446], [-6.278, 7.264, 9.489], [-4.068, 9.605, 11.066], [-0.01, 8.192, 11.15], [-0.51, 4.436, 11.484], [-3.595, 4.88, 11.683], [-6.411, 7.918, 12.124], [-6.699, 5.259, 12.94], [2.164, 4.603, 13.001], [-2.054, 7.318, 13.14], [-2.148, 2.302, 13.225], [-4.401, 6.282, 13.81], [-2.163, 4.845, 13.969], [-0.561, 9.362, 14.131], [0.038, 3.396, 14.102], [-3.833, 9.122, 14.268], [0.355, 6.308, 14.31], [3.668, 6.417, 14.379], [-6.287, 7.772, 14.881], [-6.34, 5.411, 15.634], [2.034, 4.237, 15.699], [-2.206, 6.971, 15.695], [-2.178, 2.682, 15.756], [-3.742, 4.836, 16.994], [-0.605, 4.824, 17.036], [-0.109, 7.787, 17.089], [-2.176, 9.218, 17.091], [-4.748, 7.752, 17.163], [2.0, 6.352, 17.135], [0.451, 1.912, 17.183], [-4.219, 10.732, 17.137], [-2.169, 2.64, 18.525], [-6.32, 5.562, 18.528], [2.003, 4.107, 18.53], [-2.156, 7.021, 18.516], [-3.71, 9.25, 19.968], [0.438, 6.317, 19.969], [-0.088, 3.368, 19.958], [-4.24, 6.285, 19.964], [-2.163, 4.823, 19.955], [-6.315, 7.778, 19.969], [3.551, 6.311, 19.961], [-0.606, 9.246, 19.956], [-2.168, 7.028, 21.392], [2.004, 4.098, 21.376], [-2.19, 2.618, 21.421], [-6.319, 5.554, 21.406]]}}], "notes_on_the_results": {"notes": ["in cell 1 the two interfaces together are rich in the semiconductor's anions, as the search could choose among a face's endings and add atoms; a real contact with fewer to draw on could have another barrier", "in its cell the two crystals have mixed, so the interface isn't abrupt: the barrier there is that of the mixed layer found, and not of the contact's own crystal and face, and the interface energy includes the heat of that reaction, as far as this thin cell and short search let it go", "the search could add or remove atoms at the chemical potentials given, as if from a reservoir, and the interface energy includes what that gained; had the two crystals been their only source, with pure elements left over or the alloy's proportions shifted, the same cells would give 0.43 J/m², or less if those elements reacted in turn"]}, "run_times": ["structure search with the learned potential PET-MAD (127 atoms): 734 s on 16 vCPUs (AMD EPYC).", "r²SCAN relaxation in our DFT code (127 atoms): 231 s on 16 vCPUs (AMD EPYC).", "r²SCAN single point in our DFT code (127 atoms): 1,121 s on 16 vCPUs (AMD EPYC)."]}